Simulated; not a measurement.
{"formula": "Hf6Si2P", "space_group": "P-62m", "property": "electric field gradients and quadrupole couplings", "method": {"name": "r²SCAN", "program": "dft", "known_error": "In our tests on 74 crystals, 83 quadrupole couplings of various elements lay typically 10% from the measured ones, and within 25% four times in five, though small ones can be far off."}, "notes": ["The gradients are for atoms at rest. Vzz is the tensor's principal value of largest size. A coupling is the size of eQVzz/h, for the isotope's tabulated quadrupole moment Q (Stone, IAEA, INDC(NDS)-0833, 2021). A site's number counts its element's sites in the structure's order.", "Spin–orbit coupling is left out, which can move the gradients at and beside Hf. In our tests it moved some heavy elements' by next to nothing, and Bi's in Bi₂Se₃ by over half."], "caution": "Some of these results are doubtful; see the notes after them.", "values": {"sites": {"Hf1": {"Vzz_1e21_V_per_m2": 8.0, "asymmetry": 0.0, "Vzz_axis": "along c", "isotope": "177Hf", "quadrupole_coupling_size_MHz": 652, "highest_NQR_line_MHz": 140}, "Hf2": {"Vzz_1e21_V_per_m2": 5.88, "asymmetry": 0.81, "Vzz_axis": "at right angles to c", "isotope": "177Hf", "quadrupole_coupling_size_MHz": 479, "highest_NQR_line_MHz": 95.4}, "Si": {"Vzz_1e21_V_per_m2": 1.9, "asymmetry": 0.0}, "P": {"Vzz_1e21_V_per_m2": -2.72, "asymmetry": 0.0}}}, "structure": {"cell": {"a": 7.202, "c": 3.695}, "sites": [["Hf", "3f", 0.2545, 0, 0], ["Hf", "3g", 0.5959, 0, 0.5], ["Si", "2c", "1/3", "2/3", 0], ["P", "1b", 0, 0, 0.5]], "relaxed_in": "r²SCAN", "starting_structure": "a guess, made by putting other elements into a structure that a learned potential had relaxed, and scaling its cell"}, "ground_state": {"method": "r²SCAN", "program": "dft", "energy_above_hull_meV_per_atom": 40, "magnetic_order": "none"}, "notes_on_the_results": {"notes": ["At Si and P, a coarser mesh of k-points may change the gradient by up to a quarter, or by 0.04 × 10²¹ V/m² where it is small.", "Where the asymmetry is near 1, Vzz's sign and axis say little."]}, "run_times": {"this_property": ["r²SCAN single point with electric field gradients (9 atoms, 3,168 k-points): 21 s on 16 vCPUs (AMD EPYC).", "r²SCAN single point with electric field gradients (9 atoms, 1,377 k-points): 62 s on 4 vCPUs (Intel Xeon).", "Together these used 9.7 vCPU-minutes."]}}